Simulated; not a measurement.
{"formula": "BaCd2AsP", "space_group": "P3m1", "property": "electric field gradients and quadrupole couplings", "method": {"name": "r²SCAN+rVV10", "program": "dft", "known_error": "In our tests on 74 crystals, 83 quadrupole couplings of various elements lay typically 10% from the measured ones, and within 25% four times in five, though small ones can be far off."}, "notes": ["The gradients are for atoms at rest. Vzz is the tensor's principal value of largest size. A coupling is the size of eQVzz/h, for the isotope's tabulated quadrupole moment Q (Stone, IAEA, INDC(NDS)-0833, 2021). A site's number counts its element's sites in the structure's order."], "caution": "The crystal's structure or ground state is in some doubt; see the notes after the results.", "values": {"sites": {"Ba": {"Vzz_1e21_V_per_m2": -1.86, "asymmetry": 0.0, "isotope": "137Ba", "quadrupole_coupling_size_MHz": 10.6, "highest_NQR_line_MHz": 5.32}, "Cd1": {"Vzz_1e21_V_per_m2": 2.31, "asymmetry": 0.0}, "Cd2": {"Vzz_1e21_V_per_m2": 1.69, "asymmetry": 0.0}, "As": {"Vzz_1e21_V_per_m2": -0.98, "asymmetry": 0.0, "Vzz_axis": "along c (towards a neighbouring Cd)", "isotope": "75As", "quadrupole_coupling_size_MHz": 7.34, "highest_NQR_line_MHz": 3.67}, "P": {"Vzz_1e21_V_per_m2": -1.46, "asymmetry": 0.0}}}, "structure": {"cell": {"a": 4.461, "c": 7.623}, "sites": [["Ba", "1a", 0, 0, 0], ["Cd", "1b", "1/3", "2/3", 0.3616], ["Cd", "1c", "2/3", "1/3", 0.6206], ["As", "1b", "1/3", "2/3", 0.7316], ["P", "1c", "2/3", "1/3", 0.2614]], "relaxed_in": "r²SCAN+rVV10", "starting_structure": "a calculated one from the Open Quantum Materials Database"}, "ground_state": {"method": "r²SCAN+rVV10", "program": "dft", "energy_above_hull_meV_per_atom": 3, "magnetic_order": "none"}, "notes_on_the_results": {"notes": ["By Löwdin's projections, As's p orbital along the axis of Vzz holds 1.50 electrons, and the two across it 1.47 each on average. These counts move charge from anions to cations, so they compare only between sites with like neighbours, and to about 0.03 electron. In our tests an imbalance of under 0.2 electron followed the gradient poorly.", "The remaining notes are on the crystal's structure and ground state.", "At its size, the gap in r²SCAN+rVV10 is typically 20 to 40% too narrow, by our tests, and can be under half the real one."]}, "run_times": {"this_property": ["r²SCAN+rVV10 single point with electric field gradients (5 atoms, 375 k-points): 18 s on 4 vCPUs (Intel Xeon).", "r²SCAN+rVV10 single point (5 atoms, 375 k-points): 21 s on 4 vCPUs (Intel Xeon).", "Together these used 2.6 vCPU-minutes."]}}